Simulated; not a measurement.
{"formula": "KAuTe", "space_group": "Pmma", "property": "Bader charges", "method": {"name": "r²SCAN+rVV10, with Bader's analysis of the density", "program": "our DFT code", "known_error": "In our tests on over 100 crystals, our DFT code's and VASP's mean charges of an element differed by 0.01 e in the median, and by about 0.3 e at most, in perchlorates, where our DFT code's match a calculation with all the electrons."}, "notes": ["A Bader charge is not an oxidation state: in a salt it's usually smaller, and in an alloy it also counts how the atoms share the space.", "Our own script averages the atoms' charges, and gives any maximum of the density on a bond between two like atoms of a non-metal or metalloid to those atoms.", "The values leave out spin–orbit coupling.", "The remaining notes are on the crystal's structure and ground state.", "Without spin–orbit coupling, a narrow gap in r²SCAN+rVV10 of a compound of Sb, Te, Hg or Tl can be too wide as well as too narrow.", "With spin–orbit coupling a gap in r²SCAN+rVV10 is usually too narrow, so it needn't be nearer the real one than the gap without."], "values": {"mean_charges_e": {"K": 0.81, "Au": -0.34, "Te": -0.47}, "mean_basin_volumes_Å3": {"K": 22.3, "Au": 31.3, "Te": 44.9}}, "structure": {"cell": {"a": 5.705, "b": 4.791, "c": 7.206}, "sites": [["K", "2e", 0.25, 0, 0.294], ["Au", "2b", 0, 0.5, 0], ["Te", "2f", 0.25, 0.5, 0.6937]], "relaxed_in": "r²SCAN+rVV10", "starting_structure": "a calculated one from the Alexandria database"}, "ground_state": {"method": "r²SCAN+rVV10", "program": "our DFT code", "energy_above_hull_meV_per_atom": 13, "magnetic_order": "none"}, "notes_on_the_results": {"notes": ["The remaining notes are on the crystal's structure and ground state.", "The crystal lies 13 meV per atom above another structure of this formula, a measured one (COD 1510208) in space group P6_3/mmc."]}, "run_times": {"this_property": ["Our DFT code, r²SCAN+rVV10 single point with Bader charges (6 atoms, 200 k-points): 23 s on 4 vCPUs (Intel Xeon)."]}}